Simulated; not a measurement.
{"formula": "Pt3Bi5Te", "space_group": "P2/m", "property": "relaxed structure and formation energy", "method": {"name": "r²SCAN+rVV10", "program": "dft"}, "notes": ["A learned potential took the relaxation's first steps, and DFT finished it. No distortion of lower symmetry was looked for, except any that an order of spins or orbitals brings, so the crystal may be unstable against one.", "The hull is built from a list of measured and predicted phases of these elements, in the same method. Most of those were relaxed by a learned potential and then loosely by DFT, which in a few left the potential's cell as it was.", "In our tests the cohesive energies of 22 transition metals missed by 0.4 eV per atom on average, and a compound carries its elements' errors in proportion.", "Without spin–orbit coupling, which lowers free atoms of Tl, Pb, Bi and Po, the cohesive energy is too high.", "The states at the Fermi level are averaged over about 0.1 eV.", "A label such as Pt1 counts that element's sites, in the structure's order.", "The formation energy is relative to fcc Pt, rhombohedral Bi and trigonal Te.", "Our list of phases has no other structure of this formula, so none was compared."], "structure": {"cell": {"a": 6.72, "b": 4.202, "c": 16.76, "beta": 90.87}, "sites": [["Pt", "1a", 0, 0, 0], ["Pt", "1h", 0.5, 0.5, 0.5], ["Pt", "2m", 0.0023, 0, 0.6712], ["Pt", "2n", 0.491, 0.5, 0.8305], ["Bi", "2m", 0.3607, 0, 0.5913], ["Bi", "2m", 0.3639, 0, 0.9272], ["Bi", "2m", 0.3701, 0, 0.2619], ["Bi", "2n", 0.1319, 0.5, 0.4251], ["Bi", "2n", 0.1414, 0.5, 0.0942], ["Te", "2n", 0.1293, 0.5, 0.7615]], "relaxed_in": "r²SCAN+rVV10", "before_relaxation": {"source": "a guess, made by putting other elements into another crystal's structure, and relaxing or resizing it with learned potentials", "space_group": "P2/m", "cell": {"a": 6.761, "b": 4.227, "c": 16.81, "beta": 90.96}, "sites": [["Pt", "1a", 0, 0, 0], ["Pt", "1h", 0.5, 0.5, 0.5], ["Pt", "2m", 0.0024, 0, 0.6708], ["Pt", "2n", 0.4937, 0.5, 0.831], ["Bi", "2m", 0.3635, 0, 0.5917], ["Bi", "2m", 0.3656, 0, 0.9272], ["Bi", "2m", 0.3713, 0, 0.2621], ["Bi", "2n", 0.1311, 0.5, 0.4251], ["Bi", "2n", 0.1395, 0.5, 0.0939], ["Te", "2n", 0.1295, 0.5, 0.7621]]}}, "values": {"formation_energy_eV_per_atom": -0.3, "energy_above_hull_meV_per_atom": 5, "cohesive_energy_eV_per_atom": 4.03, "band_gap_eV": 0.0, "states_at_fermi_level_per_eV_per_atom": 0.39, "unenhanced_sommerfeld_coefficient_mJ_per_K2_per_mol_of_atoms": 0.92, "density_g_per_cm3": 12.34, "volume_Å3_per_atom": 26.29, "magnetic_order": "none", "formation_energy_with_spin_orbit_eV_per_atom": -0.232, "band_gap_with_spin_orbit_eV": 0.0, "states_at_fermi_level_with_spin_orbit_per_eV_per_atom": 0.4, "dimensions_of_bonding": 3, "is_polar": false, "nearest_neighbours_Å": {"Pt–Te": 2.68, "Pt–Bi": 2.75}, "neighbours": {"Pt1 and Pt2": "6 Bi at 2.75 to 2.79 Å [octahedron, angles 81 to 99°]", "Pt3": "2 Te at 2.72 Å and 4 Bi (1 at 2.76, 1 at 2.77 and 2 at 2.79 Å)", "Pt4": "1 Te at 2.68 Å and 5 Bi (1 at 2.76, 2 at 2.78 and 2 at 2.79 Å)", "Bi1, Bi2, Bi3 and Bi4": "3 Pt at 2.75 to 2.79 Å and 1 Bi at 3.03 to 3.10 Å", "Bi5": "3 Pt (1 at 2.76 and 2 at 2.79 Å) and 1 Te at 3.05 Å", "Te": "3 Pt (1 at 2.68 and 2 at 2.72 Å) and 1 Bi at 3.05 Å [TePt₃Bi tetrahedron, angles 101 to 121°]"}, "lowest_mixture_of_other_formulas": [{"formula": "PtBi2", "space_group": "Pbca", "share_of_atoms": 0.667, "formation_energy_eV_per_atom": -0.274, "structure_is_from": "the Materials Project"}, {"formula": "BiPtTe", "space_group": "P2_13", "share_of_atoms": 0.333, "formation_energy_eV_per_atom": -0.368, "structure_is_from": "the Materials Project"}], "energy_above_that_mixture_meV_per_atom": 5}, "notes_on_the_results": {"notes": ["The values with spin–orbit coupling rest on a further run, with no atom moved. All the others leave it out. In our tests on four compounds of Pb, formation energies lay 0.12 eV per atom below measured enthalpies on average without the coupling, and 0.03 below with it. The coupling's change in the states at the Fermi level is only rough, above all near a band's edge, since its tetrahedra aren't corrected for the bands' curvature.", "The relaxed crystal is itself among the listed phases, one built by analogy with a form of Pt₃Bi₅Sb.", "No lower state came from starting with parallel spins."], "on_the_method": {"known_error": "On compounds with a large volume per atom in our tests, it missed measured formation enthalpies by 0.06 eV per atom and volumes by 1.7% on average. Its competing phases and elements may have used any of our builds. Put on one zero, their energies agreed within 0.13 meV per atom in nine of ten, but about one magnetic run in fifty ended in another state."}}, "run_times": {"relaxation_and_ground_state": ["The learned potential PET-MAD, first guess at the structure, which DFT may not use (18 atoms): 15 s on 4 vCPUs (Intel Xeon).", "r²SCAN+rVV10 single point, 5 runs (18 atoms): from 7 s (84 k-points, light settings) to 27 s (84 k-points, spin-polarised, light settings) on 16 vCPUs, summing to 73 s.", "r²SCAN+rVV10 relaxation, 2 runs (18 atoms): 22 s (96 k-points, 7 steps) and 51 s (192 k-points, 5 steps) on 16 vCPUs.", "r²SCAN+rVV10 single point with band energies (18 atoms, 96 k-points, bands at 148 k-points): 25 s on 16 vCPUs (AMD EPYC).", "r²SCAN+rVV10 single point with density of states (18 atoms, 70 k-points, 560-point k-mesh for the density of states): 23 s on 16 vCPUs (AMD EPYC).", "r²SCAN+rVV10+SOC single point with density of states (18 atoms, 70 k-points, 560-point k-mesh for the density of states): 4.3 min on 16 vCPUs (Intel Xeon).", "Together these used 2.0 vCPU-hours."]}}